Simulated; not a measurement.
{"compound": "Ga3(NMe2)3H6", "formula": "C6H24Ga3N3", "g_per_mol": 347.4, "ligands_with_charges_guessed_from_their_bond_lengths": {"NMe2": "C[N-]C, bound by 1 N to 2 metal atoms", "H": "[H-], bound by 1 H"}, "crystal": "The start is a measured structure (at 150 K, Tang et al., 2001, doi:10.1039/b102667b; COD 7010707). As it's used here, it's in P2_1/c and is made of molecules, with 4 C6H24Ga3N3 in a primitive cell.", "method": "Plane-wave PAW DFT in VASP 6.6.1, at 520 eV, without spin–orbit coupling. rev-vdW-DF2 relaxed the crystal, with its cell and in its starting symmetry unless a mode at Γ proved clearly unstable, and the free molecule. r²SCAN-D4, r²SCAN+rVV10 and, in all but the dearest crystals, PBE0-D4 are single points on those structures. The compound is taken to stay this crystal and to evaporate whole: melting, other crystal forms, the loss of a ligand and decomposition weren't calculated, so a value doesn't show that it can be sublimed. Each molecule is in a cube that keeps it over 9 Å from its images, with a dipole correction. The crystal's k-mesh is 3×2×1 for its energies, in a primitive cell of 6.5×8.7×25.3 Å, and repeats over at least 10.5 Å for its relaxation. PBE0's exact exchange is cut off at 7 Å in both phases. No other size of molecule was tried in the vapour. Every method shares rev-vdW-DF2's harmonic vibrations. The crystal has no thermal expansion or disorder, which overstates the entropy of sublimation and the pressure. The gas is ideal, with one conformer and any mirror image. Above its melting point the real pressure is the liquid's, which is lower. The vibrations come from finite differences, of 0.015 Å in the gas and 0.015 Å in the crystal, in a cell of 288 atoms at one k-point, with Phonopy and no dipole–dipole correction. Imaginary modes count as real, and none as under 8 cm⁻¹. By our own approximation, each group that can turn has a weak further spring, so that its entropy tends to a free rotor's and doesn't grow without limit.", "known_errors": ["In a check against measurements, rev-vdW-DF2 met our marks for enthalpies and temperatures, but missed our mark for changes between like compounds. They're mostly halides, carbonyls, cyclopentadienyls and β-diketonates, with no amide or alkoxide. Some vibrations, single points and gases' shapes were redone after its first scores.", "On 69 measured crystals the enthalpy's mean error was 13% in rev-vdW-DF2, 13% in r²SCAN-D4, 19% in r²SCAN+rVV10 and 11% in PBE0-D4, with biases of +8%, +3%, +17% and +3%. Part of that is the measurements', as two of one compound differ by 13% on average, in the 39 that have several. In rev-vdW-DF2 the change between 92 like pairs was off by 14 kJ/mol (81% of its mean size), with the right sign in 40 of the 53 changes of 10 kJ/mol or more.", "On 29, the kelvins at which a measured pressure is reached were off by 8%, 12%, 8% and 12%, in that order of methods, and the pressures by a mean 1.0, 1.6, 1.0 and 1.7 powers of ten. For the 16 metal-organics, hypothetical packings included, log10 of the calculated pressure over the measured one averaged +1.2, +1.9, +0.1 and +2.4, and 9 M(acac)3's entropies of sublimation were 12 to 20% too high, which r²SCAN+rVV10's high enthalpies offset.", "Hypothetical packings were off by 24% in 25 enthalpies and 15% in 6 temperatures, in rev-vdW-DF2. The worst temperature, ZrBr4's, was off by -44%.", "A second DFT program, our DFT code, repeated 44 early crystals' static energies on the same structures. It differed by a mean 1.5% in r²SCAN+rVV10, but was always lower in rev-vdW-DF2: by 4 to 7% for compounds with carbon, and by up to 18% for halides.", "In small crystals, 680 eV (six tested) or finer grids (five) moved the static energies by 0.6% at most. Another 3 Å on the least vacuum and the mesh's least repeat (eleven) moved them by up to 0.3%, or 2% in SbI3. A larger cell for the vibrations moved six crystals' entropies by up to 1.6%, and their lowest optical modes by up to 7%, but in 39 whose first cell had forces of over 0.04 eV/Å it moved the entropy by up to 6%, and in 17 of those a low mode by 10 to 58%. ", "For a random 30 early molecules of over 35 atoms, a longer search of the gas's shapes, from another seed, gained at most 0.6 kJ/mol (0.3% of the static energy). "], "spin": {"net_unpaired_electrons": "0", "about": "No other spin of the crystal's own molecule was calculated. The monomer's spin was chosen separately."}, "sublimation": [{"change": "Ga3(NMe2)3H6, crystal → Ga3(NMe2)3H6, gas", "static_energy_kJ_per_mol": {"rev-vdW-DF2": 90.0, "r²SCAN-D4": 89.1, "r²SCAN+rVV10": 93.1, "PBE0-D4": 97.1, "range": "8.0 kJ/mol, 9% of their mean size"}, "enthalpy_at_298_K_kJ_per_mol": {"rev-vdW-DF2": 86.4, "r²SCAN-D4": 85.5, "r²SCAN+rVV10": 89.5, "PBE0-D4": 93.5, "range": "8.0 kJ/mol, 9% of their mean size"}, "entropy_at_298_K_and_1_bar_J_per_mol_K": 185, "zero_point_change_kJ_per_mol": -1.0}, {"change": "1/3 Ga3(NMe2)3H6, crystal → GaC2H8N (the monomer), gas", "static_energy_kJ_per_mol": {"rev-vdW-DF2": 123.0, "r²SCAN-D4": 135.5, "r²SCAN+rVV10": 139.6, "PBE0-D4": 136.9, "range": "16.6 kJ/mol, 12% of their mean size"}, "enthalpy_at_298_K_kJ_per_mol": {"rev-vdW-DF2": 116.6, "r²SCAN-D4": 129.0, "r²SCAN+rVV10": 133.1, "PBE0-D4": 130.4, "range": "16.5 kJ/mol, 13% of their mean size"}, "entropy_at_298_K_and_1_bar_J_per_mol_K": 191, "zero_point_change_kJ_per_mol": -6.7}], "vapour_pressure_over_the_crystal": {"°C": [25, 75, 125], "log10_Pa": {"r²SCAN-D4": [-0.3, 1.8, 3.4], "r²SCAN+rVV10": [-1.0, 1.2, 2.9], "PBE0-D4": [0.6, 2.4]}, "K_at_which_it_is_133_Pa_(1_Torr)": {"rev-vdW-DF2": 360, "r²SCAN-D4": 356, "r²SCAN+rVV10": 373, "PBE0-D4": 390, "range": "34 K, 9% of their mean size"}, "share_of_the_molecules_there": {"Ga3(NMe2)3H6": {"rev-vdW-DF2": 1.0, "r²SCAN-D4": 1.0, "r²SCAN+rVV10": 1.0, "PBE0-D4": 1.0}, "GaC2H8N (the monomer)": {"rev-vdW-DF2": 8.5e-05, "r²SCAN-D4": 8.4e-07, "r²SCAN+rVV10": 1.5e-06, "PBE0-D4": 2.3e-05}}}, "parts_of_the_first_static_energy_kJ_per_mol": {"parting_the_rigid_molecules_in_rev-vdW-DF2": 92.0, "their_relaxing_in_the_gas_in_rev-vdW-DF2": -2.0, "the_D4_term_of_r²SCAN-D4": 57.3, "the_D4_term_of_PBE0-D4": 93.4}, "in_rev-vdW-DF2": {"mean_bonds_Å": {"measured": {"Ga–N": 1.981}, "relaxed_crystal": {"Ga–N": 2.018}, "gas": {"Ga–N": 2.028}}, "crystal": {"density_g_per_cm3": 1.621, "short_contacts_between_molecules_Å": {"H···H": 2.25, "C···H": 2.99, "C···C": 3.78, "Ga···Ga": 4.27}, "lowest_optical_modes_at_Γ_cm-1": "18 19 20 23 29 33 34 34 34 36 42 43", "space_group": "P2_1/c", "hall_symbol": "-P 2ybc", "cell_Å_and_degrees": [6.485, 8.685, 25.321, 90.0, 93.329, 90.0], "fractional_sites": "Ga 0.2737 0.9431 0.5984; Ga 0.3930 0.5728 0.5741; Ga 0.3202 0.6844 0.6988; N 0.2452 0.7644 0.5476; N 0.1764 0.8736 0.6688; N 0.2890 0.5130 0.6452; C 0.3515 0.8129 0.4999; C 0.0270 0.7323 0.5308; C 0.9487 0.8596 0.6684; C 0.2397 0.9989 0.7063; C 0.4348 0.3907 0.6647; C 0.0789 0.4458 0.6411; H 0.5163 0.8340 0.5101; H 0.2806 0.9187 0.4827; H 0.3384 0.7222 0.4692; H 0.0172 0.6415 0.5003; H 0.9395 0.6937 0.5642; H 0.9515 0.8366 0.5138; H 0.8917 0.7681 0.6414; H 0.8734 0.9684 0.6555; H 0.8999 0.8320 0.7084; H 0.4081 0.0156 0.7071; H 0.1623 0.1080 0.6944; H 0.1945 0.9715 0.7466; H 0.5933 0.4364 0.6681; H 0.4303 0.2916 0.6372; H 0.3941 0.3484 0.7039; H 0.0357 0.4030 0.6801; H 0.0721 0.3480 0.6130; H 0.9639 0.5317 0.6272; H 0.5105 0.9792 0.6069; H 0.1097 0.0661 0.5776; H 0.3178 0.4395 0.5358; H 0.6250 0.6176 0.5863; H 0.1946 0.6353 0.7476; H 0.5565 0.7234 0.7040"}, "gas": {"Ga3(NMe2)3H6": {"search": "The learned potential OrbMol-v2 relaxed 16 shaken starts, with any groups turned, and no other isomer tried. DFT relaxed the shape that it has in the crystal's start, and the potential's lowest. They ended within 0.3 kJ/mol.", "ligand_atoms_at_bonding_distance": "Ga has 2 H and 2 N (×3)", "dipole_D": 2.81, "symmetry_within_0.3_Å": {"symmetry_number": 3}, "lowest_modes_cm-1": "58 58 106 107 107 154 161 185 185 206 206 221", "structure_Å": "Ga -1.223 -1.160 1.062; Ga -0.799 1.041 -1.499; Ga 1.546 0.815 0.956; N -1.510 -0.764 -0.906; N 0.756 -0.982 1.466; N 1.166 1.144 -1.008; C -2.983 -0.655 -1.057; C -1.047 -1.865 -1.776; C 1.543 -2.114 0.937; C 0.841 -1.023 2.948; C 1.534 2.566 -1.229; C 2.012 0.317 -1.892; H -3.367 0.156 -0.424; H -3.475 -1.600 -0.764; H -3.252 -0.445 -2.109; H -1.297 -1.658 -2.832; H 0.041 -1.989 -1.702; H -1.521 -2.818 -1.481; H 1.513 -2.130 -0.160; H 1.139 -3.074 1.305; H 2.600 -2.032 1.249; H 0.266 -0.193 3.382; H 0.438 -1.977 3.335; H 1.893 -0.940 3.280; H 0.924 3.217 -0.587; H 1.370 2.851 -2.284; H 2.601 2.733 -0.995; H 3.081 0.464 -1.656; H 1.844 0.583 -2.951; H 1.780 -0.749 -1.768; H -1.940 -0.020 1.851; H -1.525 -2.697 1.209; H -0.816 0.981 -3.071; H -1.529 2.111 -0.629; H 3.103 0.604 1.033; H 0.742 1.893 1.749"}, "GaC2H8N (the monomer)": {"search": "The learned potential OrbMol-v2 relaxed 32 shaken starts, with its groups turned and its ligands swung about the metal. DFT relaxed the shape that it has in the crystal's start, and the potential's lowest. They ended within 0.3 kJ/mol.", "net_unpaired_electrons": 0, "ligand_atoms_at_bonding_distance": "Ga has 2 H and 1 N", "dipole_D": 0.85, "symmetry_within_0.3_Å": {"symmetry_number": 2}, "lowest_modes_cm-1": "175 232 233 284 299 318 502 553 554 697 978 1049", "structure_Å": "Ga -0.393 -0.364 -0.727; N 0.401 0.371 0.742; C 0.181 -0.104 2.096; C 1.319 1.494 0.681; H -1.340 -1.557 -0.436; H -0.019 0.298 -2.079; H -0.518 -0.952 2.100; H -0.240 0.694 2.740; H 1.129 -0.435 2.565; H 2.312 1.225 1.095; H 1.460 1.824 -0.358; H 0.944 2.355 1.269"}}}, "run_times": ["r²SCAN single point on a molecule, to choose its spin, in VASP, 2 runs (12 to 36 atoms): 35 to 50 s each on 16 vCPUs (AMD EPYC, Intel Xeon).", "rev-vdW-DF2 relaxation of a crystal and its cell in VASP (144 atoms): 822 s on 16 vCPUs (AMD EPYC).", "rev-vdW-DF2 force constants of a crystal by finite differences in VASP, 12 runs (288 atoms): 2,659 to 4,497 s each on 32 vCPUs (AMD EPYC, Intel Xeon).", "phonons and free energies from the force constants, in Phonopy (144 atoms): 6 s on 4 vCPUs (AMD EPYC).", "single points on a crystal, up to r²SCAN+rVV10, in VASP (144 atoms): 1,123 s on 16 vCPUs (AMD EPYC).", "single points on a crystal, up to PBE0, in VASP (144 atoms): 4,916 s on 16 vCPUs (AMD EPYC).", "rev-vdW-DF2 single point on a molecule in its crystal's shape, in VASP (36 atoms): 112 s on 16 vCPUs (Intel Xeon).", "a search of a molecule's shapes, with the learned potential OrbMol-v2, 2 runs (12 to 36 atoms): 27 to 46 s each on 8 vCPUs (AMD EPYC).", "rev-vdW-DF2 relaxation of a molecule in VASP, 4 runs (12 to 36 atoms): 205 to 429 s each on 16 vCPUs (AMD EPYC).", "rev-vdW-DF2 force constants of a molecule by finite differences in VASP, 3 runs (12 to 36 atoms): 907 to 1,270 s each on 16 vCPUs (AMD EPYC, Intel Xeon).", "single points on a molecule, up to r²SCAN+rVV10, in VASP, 2 runs (12 to 36 atoms): 223 to 623 s each on 16 vCPUs (AMD EPYC, Intel Xeon).", "single points on a molecule, up to PBE0, in VASP, 2 runs (12 to 36 atoms): 70 to 131 s each on 16 vCPUs (AMD EPYC, Intel Xeon)."]}